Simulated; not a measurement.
{"formula": "Tb3GaO6", "space_group": "Cmc2_1", "property": "relaxed structure and formation energy", "method": {"name": "r²SCAN", "program": "our DFT code", "known_error": "On compounds of trivalent lanthanides with 4f in the core in our tests, it missed measured volumes by 1.5% and five formation enthalpies by 0.1 eV per atom on average. Its competing phases and elements may have used one too. Put on one zero, their energies agreed within 0.13 meV per atom in nine of ten, but about one magnetic run in fifty ended in another state."}, "notes": ["The hull is built from a list of measured and predicted phases of these elements, in the same method. Most of those were relaxed by a learned potential and then loosely by DFT, which in a few left the potential's cell as it was.", "A label such as Tb1 counts that element's sites, in the structure's order.", "Our list of phases has no other structure of this formula, so none was compared.", "Tb is calculated as trivalent, with its 4f electrons held in the core, so their moment and levels are left out. Its PAW file is pslibrary's, regenerated with an added f projector that was set by agreement with VASP.", "The gap in r²SCAN is usually too narrow, but the 4f levels that are left out, above all Pr's and Tb's, can really lie inside a wide gap, and make the real one narrower still."], "structure": {"cell": {"a": 8.885, "b": 11.135, "c": 5.429}, "sites": [["Tb", "4a", 0, 0.1026, 0], ["Tb", "8b", 0.1929, 0.3946, 0.0473], ["Ga", "4a", 0, 0.3071, 0.5786], ["O", "4a", 0, 0.2841, 0.2439], ["O", "4a", 0, 0.4606, 0.7187], ["O", "8b", 0.1573, 0.237, 0.7549], ["O", "8b", 0.1601, 0.0158, 0.2747]], "relaxed_in": "r²SCAN", "before_relaxation": {"source": "a measured one from the Crystallography Open Database", "space_group": "Cmc2_1", "cell": {"a": 8.934, "b": 11.215, "c": 5.445}, "sites": [["Tb", "4a", 0, 0.1033, 0], ["Tb", "8b", 0.1931, 0.3944, 0.0449], ["Ga", "4a", 0, 0.3065, 0.5784], ["O", "4a", 0, 0.284, 0.2514], ["O", "4a", 0, 0.45, 0.7034], ["O", "8b", 0.1576, 0.237, 0.7594], ["O", "8b", 0.1619, 0.0173, 0.2784]]}}, "values": {"formation_energy_eV_per_atom": -3.456, "energy_above_hull_meV_per_atom": 0, "band_gap_eV": 4.31, "gap_is_direct": false, "least_direct_gap_eV": 4.46, "density_g_per_cm3": 7.95, "volume_Å3_per_atom": 13.43, "magnetic_order_without_4f_moments": "none", "dimensions_of_bonding": 3, "is_polar": true, "nearest_neighbours_Å": {"Ga–O": 1.84, "Tb–O": 2.21}, "neighbours": {"Tb1 and Tb2": "7 O at 2.21 to 2.58 Å", "Ga": "4 O (1 at 1.84 and 3 at 1.87 Å) [GaO₄ tetrahedron, angles 97 to 122°]", "O1 and O3": "1 Ga at 1.84 to 1.87 Å and 3 Tb at 2.28 to 2.44 Å", "O2": "1 Ga at 1.87 Å and 4 Tb (2 at 2.53 and 2 at 2.58 Å)", "O4": "4 Tb at 2.21 to 2.29 Å"}, "shortest_distances_of_other_pairs_Å": {"Tb–Ga": 3.22, "Tb–Tb": 3.43}, "lowest_mixture_of_other_formulas": [{"formula": "Tb2O3", "space_group": "Ia-3", "share_of_atoms": 0.6, "formation_energy_eV_per_atom": -3.864, "structure_is_from": "the Materials Project"}, {"formula": "Tb3Ga5O12", "space_group": "Ia-3d", "share_of_atoms": 0.4, "formation_energy_eV_per_atom": -2.827, "structure_is_from": "the Materials Project"}], "energy_above_that_mixture_meV_per_atom": -6}, "measured": ["Measured at an unlisted temperature: a = 8.934 Å, b = 11.215 Å and c = 5.445 Å (Liu et al., Journal of Solid State Chemistry 177, 1796, 2004; COD 1534058). The relaxed volume is 1.6% smaller. In the measured cell, the relaxed fractional coordinates put every atom within 0.15 Å of its measured place.", "Measured: volume 13.64 Å³/atom (diffraction)."], "notes_on_the_results": {"notes": ["DFT reaches this structure both by itself and after a learned potential has taken the relaxation's first steps. No distortion of lower symmetry was looked for, except any that an order of spins or orbitals brings, so the crystal may be unstable against one.", "The formation energy is relative to hcp Tb (with weak ferromagnetic 5d moments in r²SCAN; another order or stacking of that metal may lie slightly lower), α-Ga and O₂ molecules.", "The relaxed crystal is itself among the listed phases, one from the Materials Project, and the Materials Project or the COD lists a sample in its space group.", "Formation energies here have false steps from one lanthanide to the next. In our tests against measurement, and relative to La₂O₃, the sesquioxides in plain r²SCAN are bound too weakly by 0.4 eV for each Pr, 0.25 for Nd and 0.1 for Sm, and too strongly for Tb to Tm. The steps are smaller in alloys. The energy above the hull mostly cancels these steps. These calculations overstate the lanthanides' contraction. In our r²SCAN tests against measured cells, insulators' volumes were typically 2% too large with Pr or Nd and 1 to 2% too small with Dy to Tm, against 0.5% too large with Y, La or Lu.", "No moments survive from a start with parallel spins.", "The band gap is indirect, from the zone-boundary point k = (0, 1, 0) to Γ. The least direct gap lies at Γ. Here k is in the reciprocal axes of the conventional cell."]}, "run_times": {"relaxation_and_ground_state": ["The learned potential PET-OMat, first guess at the structure, which DFT may not use (20 atoms): 10 s on 4 vCPUs (AMD EPYC).", "Our DFT code, r²SCAN single point, 3 runs (20 atoms): from 14 s (48 k-points, spin-polarised) to 49 s (180 k-points) on 4 vCPUs, summing to 88 s.", "Our DFT code, r²SCAN relaxation (20 atoms, 48 k-points, 6 steps): 12 s on 16 vCPUs (AMD EPYC).", "Our DFT code, r²SCAN relaxation (20 atoms, 24 k-points, 5 steps): 11 s on 4 vCPUs (AMD EPYC 9R45).", "Our DFT code, r²SCAN single point with band energies, 2 runs (20 atoms, 48 k-points): 11 s (bands at 16 k-points) and 23 s (bands at 67 k-points) on 4 vCPUs (AMD EPYC).", "Together these used 13 vCPU-minutes."]}}